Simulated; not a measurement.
{"formula": "CdMn7O12", "space_group": "Im-3", "property": "Bader charges", "method": {"name": "r²SCAN+U (U = 1.7 eV on Mn), with Bader's analysis of the density", "program": "our DFT code", "known_error": "In our tests on over 100 crystals, our DFT code's and VASP's mean charges of an element differed by 0.01 e in the median, and by about 0.3 e at most, in perchlorates, where our DFT code's match a calculation with all the electrons."}, "notes": ["Sites are numbered by element in the order of the structure's list, and are given only where an element's atoms differ by 0.05 e or more.", "A Bader charge is not an oxidation state: in a salt it's usually smaller, and in an alloy it also counts how the atoms share the space.", "Our own script averages the atoms' charges, and gives any maximum of the density on a bond between two like atoms of a non-metal or metalloid to those atoms.", "Electrons between the atoms, as in an electride, count as an atom's unless the density has a maximum there.", "The remaining notes are on the crystal's structure and ground state.", "r²SCAN+U can choose the wrong magnetic order, or give one to a crystal that really has none."], "caution": "The crystal's structure or ground state is in some doubt; see the notes after the results.", "values": {"mean_charges_e": {"Cd": 1.39, "Mn": 1.85, "O": -1.2}, "charges_of_unlike_sites_e": {"Mn1": 1.8, "Mn2": 1.89}, "mean_basin_volumes_Å3": {"Cd": 13.5, "Mn": 7.9, "O": 11.1}}, "structure": {"cell": {"a": 7.386}, "sites": [["Cd", "2a", 0, 0, 0], ["Mn", "6b", 0, 0.5, 0.5], ["Mn", "8c", 0.25, 0.25, 0.25], ["O", "24g", 0, 0.1786, 0.3097]], "relaxed_in": "r²SCAN+U (U = 1.7 eV on Mn)", "starting_structure": "a calculated one from the Materials Project"}, "ground_state": {"method": "r²SCAN+U", "program": "our DFT code", "energy_above_hull_meV_per_atom": 30, "magnetic_order": "ferromagnetic", "kind_of_order_is_decided_in_this_method": false}, "notes_on_the_results": {"notes": ["The remaining notes are on the crystal's structure and ground state.", "The crystal's relaxation began in space group R-3 with 20 atoms in the primitive cell, and ended within 0.03 Å of the higher symmetry of space group Im-3.", "The Mn ions lie on a symmetry axis and, by a rough count from the net moment, may have their d level partly filled, and no run started from a Jahn–Teller distortion that alternates from ion to ion. So r²SCAN+U could have missed a gap that needs such a distortion, or an order of the orbitals or charges.", "The ground state's Fermi level lies about 1.0 eV above a gap of about 0.4 eV, with 3 electrons between them for every 20 atoms.", "The crystal comes out as a metal with its U, which suits insulators: a U favours moments, and an order of charges or orbitals that would open a gap can be missed."]}, "run_times": {"this_property": ["Our DFT code, r²SCAN+U single point with Bader charges (20 atoms, 8×8×8 k-mesh, spin-polarised): 29 s on 16 vCPUs (AMD EPYC)."]}}